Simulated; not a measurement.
{"material": "amorphous Si₇₂B₂₈ oxide", "nominal_atomic_percent": {"B": 9.79, "O": 65.03, "Si": 25.17}, "how_its_cells_were_made": "The learned potential PET-MAD-S 1.6 cooled 6 melts of about 102 atoms (starting temperature 4400 to 4500 K) at 120 K/ps, with its pressure corrected to DFT's, to 45% of their starting temperature, and then to 300 K in a few ps. VASP, in r²SCAN+rVV10 without spin, then relaxed each glass's atoms and volume at 0 K. Springs kept the hot anions from pairing. So fast a quench leaves more disorder than a real glass has, and the composition may really crystallise or unmix.", "cell": "Number 6 of 6. One cell's values scatter about the glass's.", "atoms_in_the_cell": {"B": 10, "O": 67, "Si": 26}, "structure": {"method": "A learned potential's quench, last relaxed in r²SCAN+rVV10 by our DFT code.", "cubic_cell_side_angstrom": 11.512, "positions_angstrom": {"B": [[7.1, 5.87, 4.44], [0.9, 9.48, 2.24], [1.6, 9.32, 6.72], [9.04, 1.61, 9.48], [3.15, 5.05, 10.18], [7.51, 8.96, 1.05], [2.44, 3.72, 0.56], [6.31, 9.21, 4.9], [2.17, 0.74, 10.49], [6.16, 2.56, 1.83]], "O": [[0.56, 2.75, 9.09], [3.91, 8.27, 11.38], [6.04, 6.53, 0.21], [2.81, 3.04, 1.69], [0.37, 10.31, 1.3], [0.9, 0.28, 10.74], [7.75, 6.8, 9.76], [9.78, 9.89, 8.08], [6.07, 5.96, 3.56], [1.3, 3.41, 4.41], [8.73, 1.06, 1.25], [2.27, 10.16, 7.56], [9.95, 11.44, 5.96], [9.4, 11.25, 3.42], [8.04, 1.46, 4.92], [5.09, 1.86, 1.34], [9.46, 7.09, 5.81], [8.24, 10.04, 1.4], [1.51, 9.27, 10.68], [3.1, 0.57, 2.61], [4.23, 5.63, 9.57], [1.77, 5.63, 5.84], [6.14, 8.98, 1.07], [8.59, 5.38, 0.19], [7.8, 9.39, 9.73], [3.03, 1.06, 11.5], [10.31, 6.99, 3.35], [9.84, 3.43, 1.04], [1.93, 4.96, 9.55], [5.4, 1.12, 5.08], [6.92, 6.43, 5.7], [6.86, 0.15, 3.0], [4.37, 0.12, 7.31], [8.22, 7.86, 0.66], [10.85, 5.01, 4.99], [10.81, 4.72, 10.37], [2.18, 8.24, 6.14], [8.33, 5.4, 4.08], [9.68, 2.07, 8.36], [3.67, 6.73, 4.54], [1.37, 0.81, 4.66], [0.04, 0.29, 8.0], [6.36, 2.68, 3.19], [1.58, 10.0, 3.31], [3.46, 10.85, 4.91], [3.34, 4.56, 11.45], [3.82, 10.19, 9.62], [5.55, 7.87, 8.87], [4.36, 7.25, 2.12], [2.92, 7.81, 9.05], [10.55, 1.92, 4.31], [7.1, 3.05, 0.97], [1.14, 5.79, 3.24], [2.61, 0.84, 9.18], [5.46, 8.57, 4.06], [0.3, 9.61, 6.43], [5.89, 10.18, 5.74], [10.4, 10.0, 10.61], [0.78, 8.12, 2.07], [4.0, 6.54, 7.08], [11.09, 5.89, 1.12], [7.63, 8.82, 4.97], [1.22, 3.44, 0.02], [7.74, 8.16, 7.5], [8.68, 2.47, 10.46], [0.23, 2.41, 6.55], [8.75, 0.29, 9.65]], "Si": [[3.01, 8.91, 10.22], [0.93, 4.97, 4.63], [0.72, 3.99, 10.08], [0.37, 10.33, 11.19], [0.09, 6.72, 2.41], [7.62, 6.6, 11.35], [8.57, 2.51, 0.57], [7.17, 8.08, 8.97], [9.74, 6.09, 4.56], [9.49, 0.76, 4.67], [5.11, 7.74, 0.79], [2.89, 6.81, 5.93], [8.29, 11.38, 2.24], [10.79, 10.68, 7.1], [3.27, 11.11, 8.38], [3.5, 1.6, 1.44], [0.5, 2.13, 4.97], [7.97, 7.64, 6.03], [4.74, 11.32, 5.76], [9.19, 10.26, 9.54], [2.35, 11.33, 3.83], [4.91, 7.11, 3.61], [6.65, 1.37, 4.09], [4.22, 6.95, 8.62], [10.11, 4.87, 0.32], [11.26, 1.89, 7.99]]}}, "density": {"method": "The volume that VASP's r²SCAN+rVV10 gave after the learned potential's quench.", "known_error": "It was 4% from the measured density (root mean square) in 45 oxide glasses and dense films.", "g_per_cm3": 2.08}, "thermal_conductivity": {"method": "Calculated by the harmonic theory of Allen and Feldman, in r²SCAN+rVV10 without spin, by our plane-wave PAW DFT code. That relaxed the cell's atoms again at its volume, to 0.003 eV/Å, and found its force constants by perturbation theory, at 500 eV and Γ. They were interpolated to 4×4×4 wavevectors, with the long-ranged forces of the Born charges. A mode's diffusivity sums its couplings to the others by the heat flux, and we gave that sum's delta function a Gaussian's standard deviation of 1.6 meV, which is four spacings of the lower half of the modes. The modes have Bose–Einstein statistics, and the structure is frozen at every temperature. Anharmonicity, the long free paths of sound waves, any electrons' heat and a film's interfaces are left out.", "known_error": "It usually reads low, and it failed its check on films. For about 55 bulk oxide glasses at room temperature, it gave a median 0.8 of the measured value, and 0.65 to 1.1 for eight in ten. About a quarter of those were measured as diffusivities, which we multiplied by our own heat capacities. For 19 oxide and nitride films the median was 0.8 too, but that range was 0.5 to 1.6, and it predicted the changes between one laboratory's films no better than assuming none. In–Zn and In–Ga–Zn oxides read 0.45 to 0.75, and no oxide of Hf or Zr could be checked. Other temperatures are nearly unchecked, and the cold values can be much lower still, as Si₃N₄'s was at 100 K.", "at_300_k_w_per_m_k": 0.789, "along_x_y_and_z_at_300_k_w_per_m_k": [0.885, 0.574, 0.906], "by_temperature_w_per_m_k": {"100 K": 0.401, "150 K": 0.549, "200 K": 0.653, "250 K": 0.73, "300 K": 0.789, "400 K": 0.872, "500 K": 0.925, "600 K": 0.962}}, "dielectric_response": {"method": "Perturbation theory in r²SCAN+rVV10 by our DFT code, on a shifted 2×2×2 mesh, with the ions' part from the harmonic modes at Γ. One soft mode can dominate that part in a cell.", "known_error": "These weren't themselves checked against measurements. In 356 oxide cells both constants were a median 2% above those of a method in VASP, whose static constant erred by about 25% against measured oxides. That one was 1.6 to 1.8 times too high for five of nine films with much La or Zr, and only 0.4 to 0.6 of the four highest measured constants, those of Nb₂O₅, SrTa₂O₆, LaLuO₃ and a bismuth borate.", "electronic_dielectric_constant": 2.1, "static_dielectric_constant": 3.53, "mean_born_charges_e": {"B": 2.17, "O": -1.57, "Si": 3.2}}, "run_times": ["r²SCAN+rVV10 relaxation, perturbation theory with a field and Allen–Feldman sums in our DFT code (103 atoms): 450 s on 16 vCPUs (AMD EPYC)."]}